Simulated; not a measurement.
{"formula": "CsNpSeS", "space_group": "P-3m1", "property": "relaxed structure and formation energy", "method": {"name": "r²SCAN+rVV10", "program": "dft", "known_error": "On compounds of Pa to Cm in our tests, with or without rVV10, it missed over 50 measured formation enthalpies by 0.07 to 0.08 eV per atom and 147 volumes by 2.2% on average."}, "notes": ["A learned potential took the relaxation's first steps, and DFT finished it. No distortion of lower symmetry was looked for, except any that an order of spins or orbitals brings, so the crystal may be unstable against one.", "The values with spin–orbit coupling rest on a further run, with no atom moved and the spins started along c. All the others leave it out. With Pa to Cm we haven't tested the coupling's effect on the formation energy against measurement, and it can differ much between functionals and between programs.", "The hull is built from a list of measured and predicted phases of these elements, in the same method. Most of those were relaxed by a learned potential and then loosely by DFT, which in a few left the potential's cell as it was.", "In our tests the cohesive energies of Th to Cm missed by up to 1 eV per atom.", "A label such as Np1 counts that element's sites, in the structure's order.", "The formation energy is relative to bcc Cs, α-Np, trigonal Se and orthorhombic S₈.", "Our list of phases has no other structure of this formula, so none was compared.", "A partly filled 5f shell has several states in r²SCAN, and a calculation can end in one that is up to 0.1 eV per atom above the lowest, with another gap and another ranking of the magnetic orders.", "The moments on neptunium are the spins alone, without the orbital moment, which opposes the spin and is usually as large or larger. The real moments on neptunium, and their order, may be quite different, or they may vanish.", "Neptunium has no stable isotope, so this crystal is radioactive.", "Its two gaps alone don't show whether spin–orbit coupling has inverted the bands.", "With spin–orbit coupling a gap in r²SCAN+rVV10 is usually too narrow, unless the bands are inverted, so it needn't be nearer the real one than the gap without.", "r²SCAN+rVV10 can choose the wrong magnetic order, or give one to a crystal that really has none."], "caution": "Some of these results are doubtful; see the notes after them.", "structure": {"cell": {"a": 4.266, "c": 16.281}, "sites": [["Cs", "2d", "1/3", "2/3", 0.2424], ["Np", "1a", 0, 0, 0], ["Np", "1b", 0, 0, 0.5], ["Se", "2d", "1/3", "2/3", 0.5989], ["S", "2d", "1/3", "2/3", 0.9109]], "relaxed_in": "r²SCAN+rVV10", "before_relaxation": {"source": "a calculated one from the Open Quantum Materials Database", "space_group": "P-3m1", "cell": {"a": 4.199, "c": 16.429}, "sites": [["Cs", "2d", "1/3", "2/3", 0.2421], ["Np", "1a", 0, 0, 0], ["Np", "1b", 0, 0, 0.5], ["Se", "2d", "1/3", "2/3", 0.5973], ["S", "2d", "1/3", "2/3", 0.9135]]}}, "values": {"formation_energy_eV_per_atom": -1.863, "energy_above_hull_meV_per_atom": 2, "cohesive_energy_eV_per_atom": 4.73, "band_gap_eV": 0.25, "gap_is_direct": false, "least_direct_gap_eV": 0.6, "density_g_per_cm3": 6.22, "volume_Å3_per_atom": 32.08, "magnetic_order": "ferromagnetic", "kind_of_order_is_decided_in_this_method": false, "net_moment_μB_per_formula_unit": 4.0, "formation_energy_with_spin_orbit_eV_per_atom": -1.813, "band_gap_with_spin_orbit_eV": 0.1, "dimensions_of_bonding": 3, "is_polar": false, "nearest_neighbours_Å": {"Np–S": 2.86, "Np–Se": 2.94, "Cs–S": 3.51}, "neighbours": {"Cs": "3 S at 3.51 Å and 3 Se at 3.57 Å [CsS₃Se₃ trigonal prism]", "Np1": "6 S at 2.86 Å [NpS₆ octahedron, angles 83 to 97°]", "Np2": "6 Se at 2.94 Å [NpSe₆ octahedron]", "Se": "3 Np at 2.94 Å and 3 Cs at 3.57 Å", "S": "3 Np at 2.86 Å and 3 Cs at 3.51 Å"}, "lowest_mixture_of_other_formulas": [{"formula": "CsNpS2", "space_group": "P6_3/mmc", "share_of_atoms": 0.5, "formation_energy_eV_per_atom": -1.926, "structure_is_from": "Alexandria"}, {"formula": "CsNpSe2", "space_group": "P6_3/mmc", "share_of_atoms": 0.5, "formation_energy_eV_per_atom": -1.803, "structure_is_from": "Alexandria"}], "energy_above_that_mixture_meV_per_atom": 2}, "notes_on_the_results": {"notes": ["Through its 6 S, Np1 shares edges with 6 Np. Through its 6 Se, Np2 shares edges with 6 Np. That count leaves out Cs.", "The magnetic order is undecided, since the states that were compared may fill their orbitals differently.", "The gap depends on the magnetic order: on the k-points of the final runs in r²SCAN+rVV10, an order with opposed spins at +4.1 meV per Np has a gap about 0.7 eV wider than the given order's.", "The band gap is indirect, from Γ to M. Both edges of the gap belong to the majority spin. The least direct gap within one spin lies at M. r²SCAN puts the filled 5f levels of neptunium too high and the empty ones too low, so the real gap may be much wider than r²SCAN's.", "A run with spin–orbit coupling can settle in several states, so it was started both afresh and from the saved density of a run without the coupling. The start from the density gives the values with the coupling, since it ended 142 meV per Np atom below the fresh start, which had no gap, or one under 0.05 eV. The run without the coupling on the same k-mesh was started from the saved density too, since a fresh one doesn't reliably find the ground state. These starts can't rule out a still lower state. Each run that read the density was on the DFT code, and its time includes a repeat of the run that saved it."]}, "run_times": {"relaxation_and_ground_state": ["The learned potential PET-OMat, first guess at the structure, which DFT may not use (8 atoms): 7 s on 4 vCPUs (AMD EPYC).", "r²SCAN+rVV10 single point, 5 runs (spin-polarised): from 42 s (8 atoms, 72 k-points, light settings) to 1.7 min (16 atoms, 36 k-points, light settings) on 4 vCPUs (Intel Xeon), summing to 5.8 min.", "r²SCAN+rVV10 single point, 11 runs (spin-polarised): from 38 s (8 atoms, 288 k-points) to 6.4 min (16 atoms, 84 k-points) on 16 vCPUs, summing to 22 min.", "r²SCAN+rVV10 single point, 2 runs (32 atoms, spin-polarised): 50 min (48 k-points) and 63 min (72 k-points) on 32 vCPUs (Intel Xeon).", "r²SCAN+rVV10 relaxation, 2 runs (8 atoms, 225 k-points, spin-polarised): 69 s (5 steps) and 5.7 min (6 steps) on 16 vCPUs (Intel Xeon).", "r²SCAN+rVV10 relaxation, 3 runs (spin-polarised): from 7.5 min (16 atoms, 84 k-points, 3 steps) to 2.0 h (32 atoms, 48 k-points, 4 steps) on 32 vCPUs (Intel Xeon), summing to 2.9 h.", "r²SCAN+rVV10 single point, with its SCF unconverged (32 atoms, 72 k-points, spin-polarised): 20 min on 16 vCPUs (Intel Xeon).", "r²SCAN+rVV10 relaxation, with its SCF unconverged (32 atoms, 72 k-points, spin-polarised): 17 min on 16 vCPUs (Intel Xeon).", "r²SCAN+rVV10 single point with band energies, 2 runs (8 atoms, 288 k-points, spin-polarised): 62 s (bands at 27 k-points) and 63 s (bands at 95 k-points) on 16 vCPUs (Intel Xeon).", "r²SCAN+rVV10 single point with band energies, 3 runs (8 atoms, bands at 12 k-points, spin-polarised): from 1.8 min (243 k-points) to 3.0 min (72 k-points) on 4 vCPUs (Intel Xeon), summing to 6.8 min.", "r²SCAN+rVV10+SOC single point with band energies (8 atoms, 72 k-points, bands at 12 k-points): 2.9 min on 16 vCPUs (Intel Xeon).", "r²SCAN+rVV10+SOC single point with band energies, 2 runs (8 atoms, 72 k-points): 6.9 min (bands at 12 k-points) and 12 min (with a search for the band edges over many further k-points) on 4 vCPUs (Intel Xeon).", "Together these used 173 vCPU-hours."]}}